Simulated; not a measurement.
{"formula": "Zn2TeSe", "space_group": "I-42d", "property": "effective masses", "method": {"name": "r²SCAN+rVV10 without spin–orbit coupling or phonons, as the bare bands' conductivity masses, averaged over each edge's carriers at 300 K", "program": "The DFT code and BoltzTraP2 26.3.1", "known_error": "In our tests against HSE06 with spin–orbit coupling, r²SCAN's mean masses were 8% off for the electrons of 12 semiconductors and 13% off for the holes of nine, which were mostly too light."}, "notes": ["A carrier's mass is the harmonic mean over directions.", "The distance to the next band is the least at one k-point, among the states within 0.1 eV of the edge.", "Spin–orbit coupling on its heavy atoms can change the masses markedly.", "The remaining notes are on the crystal's structure and ground state.", "The gap in r²SCAN+rVV10 is typically 20 to 30% too narrow, by our tests.", "With spin–orbit coupling a gap in r²SCAN+rVV10 is usually too narrow, so it needn't be nearer the real one than the gap without."], "caution": "The crystal's structure or ground state is in some doubt; see the notes after the results.", "values": {"electron_mass_mₑ": 0.12, "electron_masses_by_direction_mₑ": {"in the ab plane": 0.13, "along c": 0.12}, "electron_density_of_states_mass_mₑ": 0.12, "effective_density_of_conduction_states_at_300_K_per_cm3": 1e+18, "conduction_bottom_at": "Γ", "distance_to_the_next_conduction_band_eV": 0.97, "hole_mass_mₑ": 0.59, "hole_masses_by_direction_mₑ": {"in the ab plane": 0.61, "along c": 0.56}, "hole_density_of_states_mass_mₑ": 0.86, "effective_density_of_valence_states_at_300_K_per_cm3": 2e+19, "valence_top_at": "Γ", "distance_to_the_next_valence_band_eV": 0.0}, "structure": {"cell": {"a": 5.86, "c": 11.714}, "sites": [["Zn", "8d", 0.2739, 0.25, 0.125], ["Te", "4a", 0, 0, 0], ["Se", "4b", 0, 0, 0.5]], "relaxed_in": "r²SCAN+rVV10", "starting_structure": "a calculated one from the Alexandria database"}, "ground_state": {"method": "r²SCAN+rVV10", "program": "dft", "energy_above_hull_meV_per_atom": 14, "magnetic_order": "none"}, "notes_on_the_results": {"notes": ["The remaining notes are on the crystal's structure and ground state.", "Learned potentials relaxed some other structures of this formula and put them higher, and DFT didn't calculate them, so one may still be lower."]}, "run_times": {"this_property": ["r²SCAN+rVV10 single point with band energies (8 atoms, 75 k-points, bands at 30 k-points): 29 s on 4 vCPUs (Intel Xeon).", "r²SCAN+rVV10 single point with band energies, 5 runs (8 atoms, 75 k-points): from 11 s (bands at 114 k-points) to 29 s (bands at 320 k-points) on 16 vCPUs (AMD EPYC), summing to 91 s.", "BoltzTraP2, band interpolation and Boltzmann transport (8 atoms, 4 bands, 621 irreducible k-points): 14 s on 4 vCPUs (AMD EPYC).", "Together these used 27 vCPU-minutes."]}}